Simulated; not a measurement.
{"formula": "MgSiO3", "space_group": "Cmcm", "property": "relaxed structure and formation energy", "method": {"name": "r²SCAN", "program": "dft", "known_error": "On oxides and halides in our tests, it missed measured formation enthalpies by 0.07 eV per atom and volumes by 1% on average. Its competing phases and elements may have used any of our builds. Put on one zero, their energies agreed within 0.13 meV per atom in nine of ten, but about one magnetic run in fifty ended in another state."}, "notes": ["A learned potential took the relaxation's first steps, and DFT finished it. No distortion of lower symmetry was looked for, except any that an order of spins or orbitals brings, so the crystal may be unstable against one.", "The hull is built from a list of measured and predicted phases of these elements, in the same method. Most of those were relaxed by a learned potential and then loosely by DFT, which in a few left the potential's cell as it was.", "A label such as O1 counts that element's sites, in the structure's order.", "The formation energy is relative to hcp Mg, diamond Si and O₂ molecules.", "The gap in r²SCAN is typically 20 to 30% too narrow, by our tests."], "caution": "Some of these results are doubtful; see the notes after them.", "values": {"formation_energy_eV_per_atom": -2.823, "energy_above_hull_meV_per_atom": 246, "cohesive_energy_eV_per_atom": 5.8, "band_gap_eV": 6.02, "gap_is_direct": true, "least_direct_gap_eV": 6.02, "density_g_per_cm3": 4.1, "volume_Å3_per_atom": 8.12, "magnetic_order": "none", "dimensions_of_bonding": 3, "is_polar": false, "nearest_neighbours_Å": {"Si–O": 1.79, "Mg–O": 2.03}, "neighbours": {"Mg": "8 O (2 at 2.03, 4 at 2.23 and 2 at 2.28 Å)", "Si": "6 O (2 at 1.79 and 4 at 1.80 Å) [SiO₆ octahedron, angles 84 to 96°]", "O1": "2 Si at 1.79 Å (137° apart) and 2 Mg at 2.03 Å", "O2": "2 Si at 1.80 Å (96° apart) and 3 Mg (2 at 2.23 and 1 at 2.28 Å)"}, "shortest_distances_of_other_pairs_Å": {"Mg–Mg": 2.68, "Si–Si": 2.68, "Mg–Si": 2.89}, "lowest_mixture_of_other_formulas": [{"formula": "Mg2SiO4", "space_group": "Pnma", "share_of_atoms": 0.7, "formation_energy_eV_per_atom": -3.079, "structure_is_from": "the Materials Project"}, {"formula": "SiO2", "space_group": "P3_221", "share_of_atoms": 0.3, "formation_energy_eV_per_atom": -3.021, "structure_is_from": "the Materials Project"}], "energy_above_that_mixture_meV_per_atom": 239}, "measured": ["Measured on MgSiO3 (enstatite, Pbca): band gap 8.8 eV (300 K, normal-incidence specular reflectance).", "Measured on MgSiO3 (enstatite, Pbca): density 3.18 g/cm³.", "Measured on MgSiO3 (phase not stated): density 3.192 g/cm³ (298 K, monoclinic crystals).", "Measured on MgSiO3 (orthopyroxene, Pbca): density 3.198 g/cm³.", "Measured on MgSiO3 (I): formation enthalpy -1548.9 kJ/mol (298.15 K, HF solution calorimetry).", "Measured on MgSiO3 (orthoenstatite, Pbca): formation enthalpy -1546.3 kJ/mol (298 K, calorimetry).", "Measured on MgSiO3 (enstatite, Pbca): formation enthalpy -1545.6 kJ/mol (298.15 K).", "Measured on MgSiO3 (Pbca): volume 10.42 Å³/atom (diffraction).", "Measured on MgSiO3 (Pbca): volume 10.40 Å³/atom (diffraction)."], "structure": {"cell": {"a": 2.685, "b": 9.093, "c": 6.656}, "sites": [["Mg", "4c", 0, 0.2601, 0.25], ["Si", "4a", 0, 0, 0], ["O", "4c", 0, 0.9272, 0.25], ["O", "8f", 0, 0.3739, 0.5557]], "relaxed_in": "r²SCAN", "before_relaxation": {"source": "a calculated one from the Materials Project", "space_group": "Cmcm", "cell": {"a": 2.716, "b": 9.212, "c": 6.73}, "sites": [["Mg", "4c", 0, 0.2607, 0.25], ["Si", "4a", 0, 0, 0], ["O", "4c", 0, 0.9272, 0.25], ["O", "8f", 0, 0.3739, 0.5553]]}}, "notes_on_the_results": {"notes": ["Through its 8 O, Mg shares faces with 2 Mg, edges with 4 Mg and 6 Si, and corners with 4 Si. Through its 6 O, Si shares edges with 6 Mg and 2 Si, and corners with 4 Mg and 2 Si (Si–O–Si 137°).", "The crystal lies 246 meV per atom above another structure of this formula, a measured one (COD 1548551) in space group P2_1/c. That structure has a formation energy of −3.069 eV per atom and 10.4 Å³ per atom, and is listed with 40 atoms in its primitive cell. On its own mesh of k-points, that structure's gap is 5.7 eV in r²SCAN.", "No moments survive from a start with parallel spins.", "The band gap is direct, at Γ."]}, "run_times": {"relaxation_and_ground_state": ["r²SCAN single point, 2 runs (10 atoms): 5 s (120 k-points, spin-polarised) and 6 s (450 k-points) on 4 vCPUs (AMD EPYC).", "r²SCAN relaxation (10 atoms, 120 k-points, 6 steps): 5 s on 4 vCPUs (AMD EPYC 9R45).", "r²SCAN single point with band energies, 2 runs (10 atoms, 120 k-points): 3 s (bands at 22 k-points) and 10 s (bands at 140 k-points) on 4 vCPUs.", "Together these used 1.9 vCPU-minutes."]}}